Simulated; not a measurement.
{"formula": "CaZrO3", "space_group": "Pnma", "property": "a calculation that gave no result", "of": "relaxed structure and ground state", "method": {"name": "AM05", "program": "VASP 6.6.1", "in_general": "The crystal is relaxed with density functional theory in VASP, a plane-wave PAW code, using AM05, a GGA functional, with spin. DFT starts from a learned potential's guess (PET-MAD or PET-OMat) where that lies near the starting structure, and from the starting structure too where the guess goes far. A few collinear magnetic orders are tried wherever a moment survives, and the relaxation keeps the starting symmetry unless such an order lowers it. All this is at 0 K, for perfectly ordered crystals, without zero-point energy, spin–orbit coupling, a Hubbard U or long-range dispersion forces. VASP gives the energies, forces and stresses, and our own optimiser moves the atoms and the cell, with the stress corrected for the finite cutoff."}, "notes": ["Its times may leave out other runs that it had begun."], "structure": {"relaxed_in": null, "starting_structure": "a measured one from the Crystallography Open Database", "before_relaxation": {"space_group": "Pnma", "cell": {"a": 5.759, "b": 8.007, "c": 5.583}, "sites": [["Ca", "4c", 0.0495, 0.25, 0.4878], ["Zr", "4a", 0, 0, 0], ["O", "4c", 0.4599, 0.25, 0.6044], ["O", "8d", 0.2, 0.5554, 0.6976]]}}, "notes_on_the_results": {"notes": ["The electrons did not reach self-consistency."]}, "run_times": {"this_calculation": ["VASP, AM05 single point, with its SCF unconverged, 2 runs (20 atoms, 24 k-points, spin-polarised, light settings): 13 to 21 min each on 32 vCPUs (AMD EPYC).", "VASP, check of an input that wasn't run, unfinished: 1 s on 32 vCPUs (Intel Xeon).", "Together these used 18 vCPU-hours."]}}